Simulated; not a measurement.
{"formula": "ZrZnGe2", "space_group": "P4/nmm", "property": "orbital make-up of the electronic states", "method": {"name": "r²SCAN, with Löwdin's projections of the states", "program": "our DFT code", "known_error": "In our tests on 61 crystals, our DFT code and VASP agreed within 0.05 eV on a centre and 1 point on a share nine times in ten, but another choice of orbitals often changes a share by 10 to 60% of itself, and typically moves a centre by 0.1 eV, or by 0.3 for an early metal's d and 0.7 for a metal's p."}, "notes": ["Our DFT code projects the states on free atoms' orbitals, made orthogonal by Löwdin's method, and our own script averages over energy, so counts and shares are approximate.", "A shell's centre is the mean energy of the middle 80% of its filled states, over all its element's atoms, and its marks are the means around their 10% and 90% points. Its count includes its share of the bonds, so a formally empty shell has one too.", "In our tests against measurement (in arXiv:1505.05245 and arXiv:2007.11150), r²SCAN put the d states of Zn and Cd 1.6 to 3.2 eV too high.", "Energies are from the Fermi level, and states are counted down to −17 eV. A shell may have gaps between its marks, so its centre is a mean and needn't be a level. Weight in a distant band can pull a mark far out, and the centre too.", "Densities of states are of both spins, and are converged to about 5%, except beside narrow peaks and in dips. Those at the Fermi level are averaged over about 0.1 eV, so beside a steep edge they take in its tail.", "The rest of the states lies in shells that aren't named, such as most elements' outer s, or in no orbital, as between the atoms. Most metals' empty p shells aren't projected on, so their neighbours' counts and shares take in part of that weight."], "values": {"filled_shells": {"Zr 4d": {"electrons_per_atom": 3.3, "centre_eV": -2.85, "lower_mark_eV": -7.7, "upper_mark_eV": -0.9}, "Zn 3d": {"electrons_per_atom": 9.9, "centre_eV": -8.35, "lower_mark_eV": -8.8, "upper_mark_eV": -7.9}, "Ge 4s": {"electrons_per_atom": 1.4, "centre_eV": -9.12, "lower_mark_eV": -11.5, "upper_mark_eV": -4.5}, "Ge 4p": {"electrons_per_atom": 3.0, "centre_eV": -3.65, "lower_mark_eV": -8.1, "upper_mark_eV": -1.3}}, "states_at_the_fermi_level_per_eV_per_atom": 0.14, "mean_states_per_eV_per_atom_in_ranges_from_the_fermi_level": {"−1.5 to 0 eV": 0.26, "−0.3 to 0 eV": 0.16, "0 to 0.3 eV": 0.22, "0 to 1.5 eV": 0.39}, "shares_at_the_fermi_level_percent": {"Ge 4p": 43, "Zr 4d": 39, "Ge 4s": 7, "Zn 3d": 1, "the rest": 9}, "states_at_the_fermi_level_per_eV_per_atom_of_its_element": {"Zr 4d": 0.21, "Zn 3d": 0.005, "Ge 4s": 0.02, "Ge 4p": 0.12}}, "structure": {"origin_choice": 2, "cell": {"a": 3.813, "c": 9.471}, "sites": [["Zr", "2c", 0.25, 0.25, 0.2701], ["Zn", "2a", 0.75, 0.25, 0], ["Ge", "2b", 0.75, 0.25, 0.5], ["Ge", "2c", 0.25, 0.25, 0.8102]], "relaxed_in": "r²SCAN", "starting_structure": "a calculated one from the Alexandria database"}, "ground_state": {"method": "r²SCAN", "program": "our DFT code", "energy_above_hull_meV_per_atom": 5, "magnetic_order": "none"}, "notes_on_the_results": {"notes": ["Within 1.5 eV of the Fermi level the density of states, per eV and atom and averaged over about 0.1 eV, is highest (0.54) at the upper end of that range. Within 1.5 eV of the Fermi level it is lowest (0.092) at −0.05 eV."]}, "run_times": {"this_property": ["Our DFT code, r²SCAN single point with density of states (8 atoms, 324 k-points, 2,023-point k-mesh for the density of states): 46 s on 4 vCPUs (AMD EPYC)."]}}